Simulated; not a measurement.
{"material": "amorphous SiO₂/largely crystalline HfO₂ with an oxide layer of 50% Cs and 50% Hg", "family": "dipole layers between amorphous silica and largely crystalline hafnia", "design": {"dopant": "Hg", "codopant": "Cs", "share": 50}, "added_cations_1e14_per_cm2": {"Cs": 3.63, "Hg": 3.63}, "method": "Learned potentials made this structure. NEP89 quenched the two films, and PET-MAD relaxed them, and then, with every mass set to 25 u, melted the middle of the stack at 5000 K, held it at 3200 K for 4.5 ps, cooled it to 1400 K in 9 ps and then to 100 K, and relaxed it. r²SCAN at 500 eV (PAW, Γ point, dipole correction) then relaxed it for up to 12 steps, towards 0.12 eV/Å. Atoms tagged 0 stayed where the potentials put them, and those tagged 2 moved as one body. The undoped stacks' and crystalline oxides' values were calculated beforehand in the DFT code, with the same PAW files. A threshold shift is the vacuum step of a blank, which is the same stack with a layer of HfO₂, less this stack's.", "check_against_measurements": "This method missed its check: for six elements, differences between mean shifts were 0.32 V off, where 0.25 was allowed and predicting no change gives 0.44. That supports a large change's direction, and not its size. The other quantities are unchecked. No measured shift was compared for Cs. No measured shift was compared for Hg.", "limits": "There is no silicon channel, gate metal or fixed charge, and the layer was put at the interface by hand. The potentials have no explicit long-range electrostatics. PET-MAD's energies favour large dipoles more than r²SCAN's do, so it probably exaggerates differences between layers. The slab's free faces can set its gap. The melt's height is fixed by an assumed volume for each oxide, which the added thickness mostly repeats.", "note": "This is one small glass. Its step scatters from glass to glass by 0.6 to 1.2 V, depending on the layer, so only the mean of many is a prediction. A state's shares are as the DFT code divides it among the atoms, and another division would give other shares.", "zero_of_the_shifts": "The blank only adds HfO₂ to HfO₂, which should shift nothing, yet its vacuum step lies 0.26 ± 0.05 V from that of the stack with no layer, for an unknown cause. So the zero of these shifts is unsure by about that much, and those from the blank were mostly more negative than the measured ones.", "threshold_shift_of_all_cells_V": {"mean": -1.656, "standard_error": 0.107, "cells": 99, "mean_from_the_stack_with_no_layer": -1.392}, "r2SCAN": {"vacuum_step_hafnia_less_silica_eV": -0.781, "slab_gap_eV": 0.926, "highest_filled_state_shares": {"O": 0.95, "Si": 0.0, "Hf": 0.05, "Cs": 0.0, "Hg": 0.0}, "lowest_empty_state_shares": {"O": 0.46, "Si": 0.0, "Hf": 0.03, "Cs": 0.01, "Hg": 0.5}, "threshold_shift_V": -0.217, "largest_force_left_eV_per_angstrom": 0.93, "dopants": {"Cs": {"effective_coordination_number": 6.63, "oxygen_bond_angstrom": 3.101, "share_of_its_oxygens_on_Si": 0.38, "share_of_its_oxygens_on_Hf": 0.62}, "Hg": {"effective_coordination_number": 2.15, "oxygen_bond_angstrom": 2.03, "share_of_its_oxygens_on_Si": 0.22, "share_of_its_oxygens_on_Hf": 0.78}}, "Si_O_Si_bridges": 47, "oxygens_on_one_Si": 3, "O_O_bonds": 0}, "structure_from_the_learned_potentials": {"cell_angstrom": [10.5, 10.5, 30.0], "elements": "O O Si Si Si Si O Si O O O Si O O O O O O O O Si Si Si Si O O O O O O O Si O O O O O O Si O Si O O O Si Si Si Si O O Si Si Si O O O Si O O O O O O Si Si Si O O O O O O Hf O O O Hf O Hf O O Hf Hf O Hf O O O O Hf O Hf Hf O O O O O O O O O O O O O O O O Hf O O Hf Hf O Hf O O O O Hf Hf Hf O Hf Hf Hf Hf O O O O O O Hf O O O O Hf Hf O O Hf Cs O O O Hg Hg O O Cs Cs Hg Cs O Hg", "tags": "01000011111001110101001001000010001001101101101111101111101100010011000011211122222122212221112211222121211111121222211212121221121122211211212111111111111111", "positions_angstrom": [[1.488, 1.186, 7.076], [3.82, 1.517, 10.023], [5.208, 3.607, 6.42], [2.001, 6.512, 8.641], [0.108, 1.765, 7.771], [2.524, 10.424, 6.85], [8.196, 2.502, 13.264], [8.47, 1.202, 12.264], [3.805, 3.106, 12.068], [1.648, 10.017, 10.869], [10.44, 3.516, 14.345], [10.142, 4.735, 8.071], [2.964, 9.984, 8.369], [9.877, 9.98, 10.181], [4.282, 9.505, 10.44], [7.939, 10.473, 13.214], [0.076, 7.246, 5.277], [8.717, 7.925, 13.106], [6.92, 10.474, 6.289], [7.502, 8.945, 11.037], [5.449, 0.636, 6.623], [6.545, 5.991, 6.562], [4.076, 4.657, 11.742], [3.738, 6.014, 6.285], [5.057, 3.62, 8.037], [6.816, 4.227, 10.217], [7.717, 6.801, 5.806], [5.443, 2.107, 5.944], [2.614, 6.814, 5.453], [1.752, 9.341, 5.919], [2.112, 7.119, 10.113], [5.653, 4.68, 9.1], [9.348, 0.839, 7.262], [1.266, 7.563, 7.645], [8.529, 6.178, 11.084], [9.539, 5.99, 7.25], [3.376, 6.123, 7.87], [3.454, 0.449, 12.442], [8.363, 4.633, 10.54], [9.103, 8.836, 6.392], [3.054, 9.623, 11.541], [0.242, 1.646, 9.353], [10.342, 3.314, 7.29], [10.056, 1.021, 12.123], [9.303, 3.754, 13.231], [9.23, 7.217, 6.206], [3.12, 1.784, 11.479], [7.548, 9.004, 12.658], [4.449, 5.008, 10.175], [9.044, 4.39, 9.142], [0.484, 0.733, 10.736], [4.172, 0.146, 9.248], [1.969, 6.903, 11.706], [9.328, 3.804, 11.576], [0.428, 6.793, 12.23], [2.782, 8.205, 12.343], [9.321, 6.563, 12.462], [7.96, 9.428, 8.486], [1.564, 1.964, 11.328], [7.817, 0.951, 10.759], [6.523, 4.466, 5.994], [3.907, 4.44, 5.858], [3.986, 0.092, 6.103], [8.293, 9.975, 10.026], [1.427, 7.761, 6.028], [8.323, 10.082, 7.06], [5.248, 4.972, 12.808], [2.755, 5.555, 12.111], [5.176, 6.732, 6.095], [1.083, 5.178, 8.681], [6.45, 5.825, 8.213], [5.37, 0.556, 8.242], [7.454, 1.735, 20.565], [3.969, 2.985, 18.988], [7.451, 4.21, 22.901], [0.448, 5.015, 18.906], [2.132, 9.762, 19.098], [9.371, 2.88, 20.505], [7.452, 7.991, 24.28], [0.456, 6.744, 22.698], [3.952, 4.216, 22.91], [5.702, 5.327, 23.184], [3.95, 7.994, 24.286], [0.381, 8.563, 19.324], [5.702, 0.083, 23.192], [0.452, 4.215, 22.91], [9.201, 1.445, 24.672], [5.694, 2.811, 20.763], [2.2, 1.45, 24.68], [3.951, 2.746, 24.304], [5.702, 1.447, 24.67], [7.339, 6.805, 20.568], [5.885, 9.555, 19.296], [5.618, 3.993, 17.054], [2.202, 9.142, 24.717], [2.201, 3.895, 24.723], [7.414, 0.443, 19.009], [4.048, 0.231, 19.128], [9.198, 3.89, 24.722], [0.454, 9.469, 22.9], [3.944, 1.497, 22.717], [5.593, 8.014, 20.572], [2.2, 6.7, 24.663], [2.007, 3.907, 17.093], [7.45, 1.492, 22.715], [7.432, 3.089, 19.01], [9.234, 4.074, 17.159], [5.701, 5.492, 21.007], [2.27, 9.6, 17.111], [5.692, 4.164, 19.089], [0.452, 0.657, 18.932], [3.94, 6.745, 22.7], [9.263, 9.801, 18.924], [0.453, 7.992, 24.285], [5.704, 9.138, 24.712], [2.202, 0.088, 23.198], [7.452, 9.465, 22.894], [2.176, 0.293, 21.043], [9.217, 9.587, 17.055], [3.95, 9.469, 22.9], [0.347, 4.441, 16.19], [0.451, 2.745, 24.304], [3.981, 1.666, 20.55], [9.203, 6.695, 24.652], [0.421, 1.616, 20.67], [9.202, 5.326, 23.184], [2.201, 5.332, 23.189], [3.942, 6.727, 20.585], [5.751, 0.344, 21.084], [5.705, 3.892, 24.723], [8.934, 5.582, 20.983], [0.408, 6.382, 15.933], [5.7, 6.698, 24.65], [0.453, 1.497, 22.717], [7.451, 2.743, 24.3], [2.027, 2.801, 20.474], [9.196, 0.338, 21.048], [9.2, 9.136, 24.71], [2.432, 5.432, 21.011], [9.026, 4.45, 19.217], [9.203, 0.082, 23.193], [7.879, 8.422, 19.518], [7.45, 6.739, 22.696], [2.332, 4.344, 19.178], [7.648, 7.266, 16.31], [6.167, 8.685, 13.432], [8.929, 5.361, 13.514], [7.32, 5.664, 18.902], [5.599, 6.846, 13.129], [4.549, 5.63, 16.36], [4.014, 5.563, 18.913], [3.046, 8.124, 19.585], [7.647, 1.7, 16.283], [3.772, 1.644, 16.328], [0.497, 7.372, 17.689], [0.49, 9.641, 14.723], [5.585, 8.966, 17.498], [3.689, 8.062, 16.622]]}, "structure_after_r2SCAN": {"cell_angstrom": [10.5, 10.5, 30.0], "elements": "O O Si Si Si Si O Si O O O Si O O O O O O O O Si Si Si Si O O O O O O O Si O O O O O O Si O Si O O O Si Si Si Si O O Si Si Si O O O Si O O O O O O Si Si Si O O O O O O Hf O O O Hf O Hf O O Hf Hf O Hf O O O O Hf O Hf Hf O O O O O O O O O O O O O O O O Hf O O Hf Hf O Hf O O O O Hf Hf Hf O Hf Hf Hf Hf O O O O O O Hf O O O O Hf Hf O O Hf Cs O O O Hg Hg O O Cs Cs Hg Cs O Hg", "tags": "01000011111001110101001001000010001001101101101111101111101100010011000011211122222122212221112211222121211111121222211212121221121122211211212111111111111111", "positions_angstrom": [[1.488, 1.186, 7.076], [3.811, 1.512, 10.027], [5.208, 3.607, 6.42], [2.001, 6.512, 8.641], [0.108, 1.765, 7.771], [2.524, 10.424, 6.85], [8.098, 2.499, 13.115], [8.415, 1.179, 12.174], [3.776, 3.103, 12.077], [1.628, 10.003, 10.888], [10.46, 3.317, 14.132], [10.142, 4.735, 8.071], [2.964, 9.984, 8.369], [9.865, 9.962, 10.196], [4.274, 9.503, 10.442], [7.936, 10.434, 13.135], [0.076, 7.246, 5.277], [8.604, 7.835, 13.072], [6.92, 10.474, 6.289], [7.492, 8.894, 10.985], [5.449, 0.636, 6.623], [6.545, 5.991, 6.562], [4.025, 4.654, 11.731], [3.738, 6.014, 6.285], [5.057, 3.62, 8.037], [6.79, 4.197, 10.221], [7.717, 6.801, 5.806], [5.443, 2.107, 5.944], [2.614, 6.814, 5.453], [1.752, 9.341, 5.919], [2.121, 7.128, 10.107], [5.653, 4.68, 9.1], [9.348, 0.839, 7.262], [1.266, 7.563, 7.645], [8.521, 6.144, 11.02], [9.539, 5.99, 7.25], [3.376, 6.123, 7.87], [3.44, 0.441, 12.442], [8.343, 4.604, 10.478], [9.103, 8.836, 6.392], [3.044, 9.613, 11.533], [0.238, 1.636, 9.352], [10.342, 3.314, 7.29], [10.008, 1.05, 12.078], [9.297, 3.661, 13.083], [9.23, 7.217, 6.206], [3.103, 1.777, 11.472], [7.502, 8.97, 12.598], [4.446, 5.013, 10.188], [8.977, 4.381, 9.062], [0.466, 0.726, 10.727], [4.172, 0.146, 9.248], [1.94, 6.908, 11.691], [9.346, 3.749, 11.446], [0.389, 6.834, 12.187], [2.775, 8.193, 12.342], [9.293, 6.518, 12.403], [7.96, 9.428, 8.486], [1.546, 1.946, 11.341], [7.768, 0.914, 10.684], [6.523, 4.466, 5.994], [3.907, 4.44, 5.858], [3.986, 0.092, 6.103], [8.287, 9.944, 10.004], [1.427, 7.761, 6.028], [8.323, 10.082, 7.06], [5.139, 5.003, 12.859], [2.688, 5.536, 12.095], [5.176, 6.732, 6.095], [1.083, 5.178, 8.681], [6.45, 5.825, 8.213], [5.37, 0.556, 8.242], [7.349, 1.36, 20.107], [3.876, 2.612, 18.473], [7.326, 3.785, 22.418], [0.37, 4.26, 18.24], [1.944, 9.386, 18.708], [9.231, 2.487, 20.005], [7.326, 7.566, 23.797], [0.331, 6.319, 22.215], [3.826, 3.79, 22.427], [5.577, 4.901, 22.701], [3.824, 7.569, 23.802], [0.222, 8.198, 18.917], [5.576, -0.343, 22.709], [0.326, 3.79, 22.427], [9.076, 1.02, 24.19], [5.569, 2.409, 20.28], [2.075, 1.025, 24.197], [3.826, 2.321, 23.821], [5.576, 1.022, 24.187], [7.243, 6.416, 20.132], [5.829, 9.143, 18.933], [5.57, 3.899, 16.572], [2.076, 8.717, 24.234], [2.076, 3.469, 24.24], [7.274, 0.07, 18.53], [3.953, -0.209, 18.581], [9.072, 3.465, 24.239], [0.329, 9.044, 22.417], [3.818, 1.072, 22.234], [5.478, 7.633, 20.177], [2.074, 6.274, 24.18], [2.222, 3.923, 16.507], [7.324, 1.067, 22.232], [7.296, 2.718, 18.52], [8.937, 3.986, 16.627], [5.57, 5.094, 20.512], [1.995, 9.104, 16.615], [5.588, 3.844, 18.67], [0.321, 0.294, 18.438], [3.814, 6.32, 22.216], [9.112, 9.446, 18.452], [0.328, 7.567, 23.802], [5.578, 8.713, 24.229], [2.076, -0.337, 22.715], [7.326, 9.04, 22.411], [2.057, -0.129, 20.532], [9.047, 9.147, 16.603], [3.824, 9.044, 22.417], [0.271, 4.24, 15.966], [0.326, 2.32, 23.822], [3.881, 1.253, 20.046], [9.077, 6.27, 24.169], [0.279, 1.253, 20.208], [9.076, 4.901, 22.701], [2.076, 4.907, 22.706], [3.831, 6.376, 20.142], [5.627, -0.071, 20.578], [5.579, 3.467, 24.24], [8.86, 5.205, 20.447], [0.341, 6.122, 15.484], [5.574, 6.273, 24.168], [0.328, 1.072, 22.234], [7.326, 2.318, 23.818], [1.954, 2.365, 20.005], [9.072, -0.036, 20.544], [9.075, 8.71, 24.227], [2.302, 5.044, 20.487], [8.86, 4.057, 18.717], [9.078, -0.343, 22.71], [7.745, 8.077, 19.13], [7.324, 6.313, 22.213], [2.277, 3.951, 18.782], [7.528, 6.497, 15.867], [6.07, 8.747, 13.31], [8.959, 5.263, 13.408], [7.182, 5.301, 18.471], [5.518, 6.899, 13.005], [3.923, 5.11, 15.992], [3.922, 5.247, 18.449], [2.902, 7.758, 19.141], [7.482, 1.467, 15.878], [3.628, 1.452, 15.676], [0.31, 7.137, 17.197], [0.315, 9.627, 14.356], [5.673, 8.194, 17.122], [3.809, 8.215, 16.522]]}, "run_times": ["melt and quench of 2 cells with the learned potential PET-MAD, 64 runs (158 atoms): 2,548 to 8,130 s each on 4 vCPUs (AMD EPYC, Intel Xeon).", "r²SCAN relaxation, 119 runs (158 atoms): 164 to 1,508 s each on 16 vCPUs (AMD EPYC, Intel Xeon).", "HSE06 single point, 3 runs (158 atoms): 474 to 675 s each on 16 vCPUs (AMD EPYC)."]}